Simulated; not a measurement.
{"formula": "ZrCuSn2", "space_group": "P4/nmm", "property": "plasma frequency and Fermi velocity", "method": {"name": "r²SCAN", "program": "The DFT code and BoltzTraP2 26.3.1", "known_error": "In our tests on 28 metals, its plasma frequencies missed the measured ones by 13% in the median and were mostly too high, most of all in the magnets Fe and FeSn, at 1.7 and 2.6 times the measured."}, "notes": ["BoltzTraP2 interpolated the bands from 798 irreducible k-points. The sums over the Fermi surface are at 300 K, without spin–orbit coupling. The plasma frequency is Drude's, unscreened. All electrons are taken to have one mean free path λ, which isn't calculated. Correlations that make electrons heavier are left out."], "structure": {"origin_choice": 2, "cell": {"a": 4.162, "c": 9.271}, "sites": [["Zr", "2c", 0.25, 0.25, 0.2489], ["Cu", "2a", 0.75, 0.25, 0], ["Sn", "2b", 0.75, 0.25, 0.5], ["Sn", "2c", 0.25, 0.25, 0.8289]], "relaxed_in": "r²SCAN", "starting_structure": "a calculated one from the Materials Cloud three-dimensional crystals database, as copied in the data set Massive Atomic Diversity"}, "values": {"plasma_frequency_eV": 4.44, "rms_fermi_velocity_1e5_m_per_s": 5.64, "resistivity_times_mean_free_path_1e-16_ohm_m2": 15.1, "lowest_plasma_frequency_eV": 3.59, "highest_plasma_frequency_eV": 4.8, "resistivity_times_mean_free_path_along_best_axis_1e-16_ohm_m2": 13.3, "resistivity_times_mean_free_path_along_worst_axis_1e-16_ohm_m2": 20.6}, "ground_state": {"method": "r²SCAN", "program": "dft", "energy_above_hull_meV_per_atom": 0, "magnetic_order": "none"}, "notes_on_the_results": {"notes": ["The plasma frequency is 4.80 eV in the ab plane and 3.59 along c, with a root mean square of 4.44.", "The resistivity times λ is 13.3 × 10⁻¹⁶ Ω m² in the ab plane and 20.6 along c, with a harmonic mean of 15.1."]}, "run_times": {"this_property": ["r²SCAN single point with band energies, 2 runs (8 atoms, 294 k-points): 8 s (bands at 60 k-points) and 11 s (bands at 126 k-points) on 4 vCPUs (AMD EPYC).", "r²SCAN single point with band energies, 5 runs (8 atoms, 294 k-points): from 8 s to 18 s (both of those: bands at 320 k-points) on 16 vCPUs, summing to 69 s.", "BoltzTraP2, band interpolation and Boltzmann transport, 4 runs (8 atoms, 4 bands): from 3 s (60 irreducible k-points) to 7 s (798 irreducible k-points) on 4 vCPUs (AMD EPYC), summing to 18 s.", "Together these used 21 vCPU-minutes."]}}